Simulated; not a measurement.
{"formula": "Ca3Ga2N4", "space_group": "C2/c", "property": "point defect", "of": {"defect": "N on Ga's site"}, "method": {"name": "HSE06 supercell at one k-point, with the atoms held where r²SCAN left them after a search in PBEsol, and corrected for its size", "program": "VASP 6.6.1, with our DFT code for the band gap and the permittivities, and pydefect 0.10.1 for the correction", "known_error": "This sort of defect wasn't checked systematically, but donors' levels deeper than 0.1 eV were 0.3 eV from measured ones on average, and anion vacancies' 0.5 eV."}, "notes": ["Charges from +2 to −4 were calculated, in a supercell of 72 atoms whose images lie 10.0 Å apart. There, at one mean-value k-point, away from Γ, VASP relaxed 26 defect structures with PBEsol, and then, with r²SCAN, the best at each charge that the defect held. A relaxation stops, often at its first step in the second functional, once it is predicted to gain under 4 meV more in the first or 8 meV in the second, and that gain is counted. One that runs out of steps may have up to 50 meV left. The size correction (after Kumagai and Oba) uses a static permittivity of 16 to 23 by axis.", "Only the nearest neighbours are listed, so longer bonds may be left out.", "The remaining notes are on the crystal's structure and ground state.", "The gap in r²SCAN is typically 20 to 30% too narrow, by our tests."], "caution": "Some of these results are doubtful; see the notes after them.", "values": {"host_band_gap_eV": 3.18, "stable_charges": null, "transition_levels": [{"charges": "+2/0", "above_valence_band_eV": null, "below_conduction_band_eV": null}, {"charges": "0/-1", "above_valence_band_eV": null, "below_conduction_band_eV": null}, {"charges": "-1/-2", "above_valence_band_eV": null, "below_conduction_band_eV": null}, {"charges": "-2/-3", "above_valence_band_eV": null, "below_conduction_band_eV": null}, {"charges": "-3/-4", "above_valence_band_eV": null, "below_conduction_band_eV": null}]}, "structure": {"cell": {"a": 10.628, "b": 8.321, "c": 5.553, "beta": 91.19}, "sites": [["Ca", "4e", 0, 0.1016, 0.25], ["Ca", "8f", 0.1163, 0.3647, 0.5449], ["Ga", "8f", 0.203, 0.1192, 0.9054], ["N", "8f", 0.1178, 0.325, 0.0185], ["N", "8f", 0.158, 0.0812, 0.568]], "relaxed_in": "r²SCAN", "starting_structure": "a measured one from the Crystallography Open Database"}, "ground_state": {"method": "r²SCAN", "program": "our DFT code", "energy_above_hull_meV_per_atom": 0, "magnetic_order": "none"}, "notes_on_the_results": {"notes": ["VASP then ran HSE06 on seven of the defect's structures and on the perfect cell, with the atoms held. Those are the states that were stable in r²SCAN or might become so, and the hybrid hasn't tested any other charge. The valence-band top is the perfect cell's highest level, moved by r²SCAN's step from its k-point to the true top, and the gap of 3.2 eV is HSE06's by our DFT code.", "The study in r²SCAN has these doubts. A separate search, for the crystal's doping limits, found this defect lower, with a formation energy at the valence-band top of 8.25 eV at a charge of −2. So which charges are stable isn't settled, nor is any level or energy that this undercuts. The hybrid ran only on its structures, so a level beside a charge of 0, −2 and −3 isn't settled here either.", "As the Fermi level rises through the gap, the defect's charge seems to go from +2 to 0, then −1, then −2, then −3, then −4. (+2/0) isn't settled, and came out 1.07 eV above the valence-band top and 2.11 eV below the conduction-band bottom. It takes more than one electron at once, but there the charge +1 lies 0.09 eV higher, so near that a negative U isn't shown. (0/−1) isn't settled, and came out 1.78 eV above the valence-band top and 1.40 eV below the conduction-band bottom. (−1/−2) isn't settled, and came out 1.92 eV above the valence-band top and 1.26 eV below the conduction-band bottom. (−2/−3) isn't settled, and came out 2.02 eV above the valence-band top and 1.16 eV below the conduction-band bottom. (−3/−4) isn't settled, and came out 2.96 eV above the valence-band top and 0.22 eV below the conduction-band bottom.", "Counting from the valence-band top, the study from r²SCAN's energies, in the same gap, has (+2/0) at 0.95 eV; (0/−2) at 1.73 eV; (−2/−3) at 2.04 eV; (−3/−4) at 2.91 eV. Not all of that study's levels are settled.", "At a charge of +2, it has 3 N at 1.36 Å, where Ga had 4 N at 1.95 to 2.04 Å (of which 1 N is now 3.12 Å away), and lies 0.6 Å off the site. At a charge of 0, it has 2 N at 1.35 Å, where Ga had 4 N at 1.95 to 2.04 Å (of which 2 N are now 2.80 to 2.95 Å away), and lies 0.8 Å off the site. At a charge of −1, with one unpaired electron and 55% of the atoms' spin on one N, it has 2 N at 1.42 Å, where Ga had 4 N at 1.95 to 2.04 Å (of which 2 N are now 2.96 Å away), and lies 0.8 Å off the site. At a charge of −2, it has 1 N at 1.30 Å, where Ga had 4 N at 1.95 to 2.04 Å (of which 3 N are now 2.64 to 3.13 Å away), and lies 1.0 Å off the site. At a charge of −3, with one unpaired electron and 55% of the atoms' spin on one N, it has 1 N at 1.36 Å, where Ga had 4 N at 1.95 to 2.04 Å (of which 3 N are now 2.81 to 3.16 Å away), and lies 1.1 Å off the site.", "At a charge of −2, HSE06 leaves a force of 1.3 eV/Å, net of any in the perfect cell, on an atom, so that state might gain up to some tenths of an eV by relaxing.", "That near the conduction-band bottom, and at so high a charge, (−3/−4) may not lie in the gap at all, given the error of the correction for the cell's size.", "HSE06 often makes so wide a gap too narrow, by a few tenths of an eV or, in the widest, by over 2 eV, so levels may lie further from one edge or both than is given, and one just inside the true gap may be missed."]}, "run_times": {"this_property": ["Our DFT code, r²SCAN single point (18 atoms, 36 k-points): 9 s on 4 vCPUs (AMD EPYC).", "Our DFT code, HSE06 single point (18 atoms, 36 k-points): 60 s on 16 vCPUs (AMD EPYC).", "Our DFT code, r²SCAN single point with band energies (18 atoms, 90 k-points, bands at 4 k-points): 18 s on 4 vCPUs (AMD EPYC).", "Our DFT code, r²SCAN DFPT Γ-point phonons, permittivity and Born charges with their ground state (18 atoms, 72 k-points, further k-points of its own for the field's response): 47 s on 16 vCPUs (AMD EPYC).", "pydefect, finite-size charge corrections, 33 runs: 2 to 4 s each on 4 vCPUs, summing to 84 s.", "Its runs, timed or not, include those on the perfect crystal, and the semilocal search for the defect's structures."]}}